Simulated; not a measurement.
{"formula": "Mg16PdAl12", "space_group": "Cm", "property": "orbital make-up of the electronic states", "method": {"name": "r²SCAN, with Löwdin's projections of the states", "program": "our DFT code", "known_error": "In our tests on 61 crystals, our DFT code and VASP agreed within 0.05 eV on a centre and 1 point on a share nine times in ten, but another choice of orbitals often changes a share by 10 to 60% of itself, and typically moves a centre by 0.1 eV, or by 0.3 for an early metal's d and 0.7 for a metal's p."}, "notes": ["Our DFT code projects the states on free atoms' orbitals, made orthogonal by Löwdin's method, and our own script averages over energy, so counts and shares are approximate.", "A shell's centre is the mean energy of the middle 80% of its filled states, over all its element's atoms, and its marks are the means around their 10% and 90% points. Its count includes its share of the bonds, so a formally empty shell has one too.", "Energies are from the Fermi level, and states are counted down to −12 eV, or −17 for Al 3p. A shell may have gaps between its marks, so its centre is a mean and needn't be a level. Weight in a distant band can pull a mark far out, and the centre too.", "Densities of states are of both spins, and are converged to about 5%, except beside narrow peaks and in dips. Those at the Fermi level are averaged over about 0.1 eV, so beside a steep edge they take in its tail."], "caution": "Some of these results are doubtful; see the notes after them.", "structure": {"cell": {"a": 10.397, "b": 14.58, "c": 9.004, "beta": 124.78}, "sites": [["Mg", "2a", 0, 0, 0], ["Mg", "2a", 0.0118, 0, 0.3558], ["Mg", "2a", 0.3167, 0, 0.0559], ["Mg", "2a", 0.3848, 0, 0.6876], ["Mg", "4b", 0.0219, 0.3093, 0.6624], ["Mg", "4b", 0.0507, 0.3707, 0.3634], ["Mg", "4b", 0.2056, 0.2009, 0.0307], ["Mg", "4b", 0.3316, 0.3251, 0.3543], ["Mg", "4b", 0.35, 0.3413, 0.7502], ["Mg", "4b", 0.4506, 0.1548, 0.9517], ["Pd", "2a", 0.6802, 0, 0.7037], ["Al", "2a", 0.6462, 0, 0.1776], ["Al", "2a", 0.8225, 0, 0.5417], ["Al", "4b", 0.001, 0.1875, 0.1646], ["Al", "4b", 0.1013, 0.0934, 0.7129], ["Al", "4b", 0.189, 0.1852, 0.5315], ["Al", "4b", 0.2329, 0.4079, 0.9834], ["Al", "4b", 0.271, 0.0912, 0.3367]], "relaxed_in": "r²SCAN", "starting_structure": "a calculated one from the Materials Project"}, "values": {"filled_shells": {"Pd 4d": {"electrons_per_atom": 9.5, "centre_eV": -3.66, "lower_mark_eV": -4.6, "upper_mark_eV": -2.4}, "Al 3p": {"electrons_per_atom": 3.0, "centre_eV": -3.25, "lower_mark_eV": -6.6, "upper_mark_eV": -0.9}}, "states_at_the_fermi_level_per_eV_per_atom": 0.32, "mean_states_per_eV_per_atom_in_ranges_from_the_fermi_level": {"−1.5 to 0 eV": 0.34, "−0.3 to 0 eV": 0.32, "0 to 0.3 eV": 0.34, "0 to 1.5 eV": 0.4}, "shares_at_the_fermi_level_percent": {"Al 3p": 39, "Pd 4d": 2, "the rest": 59}, "states_at_the_fermi_level_per_eV_per_atom_of_its_element": {"Pd 4d": 0.15, "Al 3p": 0.31}}, "ground_state": {"method": "r²SCAN", "program": "our DFT code", "energy_above_hull_meV_per_atom": 21, "magnetic_order": "none"}, "notes_on_the_results": {"notes": ["Within 1.5 eV of the Fermi level the density of states, per eV and atom and averaged over about 0.1 eV, is highest (0.48) at +0.70 eV. Within 1.5 eV of the Fermi level it is lowest (0.22) at −0.40 eV.", "The rest of the states lies in shells that aren't named, such as most elements' outer s, or in no orbital, as between the atoms. At the Fermi level it is so large that the named shells are a poor description. Most metals' empty p shells aren't projected on, so their neighbours' counts and shares take in part of that weight.", "The remaining notes are on the crystal's structure and ground state.", "Learned potentials relaxed some other structures of this formula and put them higher, and DFT didn't calculate them, so one may still be lower."]}, "run_times": {"this_property": ["Our DFT code, r²SCAN single point with density of states (29 atoms, 5×5×5 k-mesh, 9×9×9 k-mesh for the density of states): 6.7 min on 16 vCPUs (Intel Xeon)."]}}